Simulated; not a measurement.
{"formula": "Li3TmAs2", "space_group": "P-3m1", "property": "Bader charges", "method": {"name": "r²SCAN, with Bader's analysis of the density", "program": "our DFT code", "known_error": "In our tests on ten compounds of lanthanides with 4f in the core, our DFT code's charge on the lanthanide was 0.03 to 0.08 e higher than VASP's, and no other element's differed by more."}, "notes": ["A Bader charge is not an oxidation state: in a salt it's usually smaller, and in an alloy it also counts how the atoms share the space.", "Our own script averages the atoms' charges, and gives any maximum of the density on a bond between two like atoms of a non-metal or metalloid to those atoms.", "The remaining notes are on the crystal's structure and ground state.", "Tm is calculated as trivalent, with its 4f electrons held in the core, so their moment and levels are left out. Its PAW file is pslibrary's, regenerated with an added f projector that was set by agreement with VASP.", "Tm's empty 4f level may really lie below the conduction band, and narrow the gap."], "caution": "The crystal's structure or ground state is in some doubt; see the notes after the results.", "values": {"mean_charges_e": {"Li": 0.85, "Tm": 1.77, "As": -2.16}, "mean_basin_volumes_Å3": {"Li": 3.5, "Tm": 16.1, "As": 37.6}}, "structure": {"cell": {"a": 4.187, "c": 6.705}, "sites": [["Li", "1a", 0, 0, 0], ["Li", "2d", "1/3", "2/3", 0.1489], ["Tm", "1b", 0, 0, 0.5], ["As", "2d", "1/3", "2/3", 0.7475]], "relaxed_in": "r²SCAN", "starting_structure": "a calculated one from the Open Quantum Materials Database"}, "ground_state": {"method": "r²SCAN", "program": "our DFT code", "energy_above_hull_meV_per_atom": 1, "magnetic_order_without_4f_moments": "none"}, "notes_on_the_results": {"notes": ["The remaining notes are on the crystal's structure and ground state.", "In r²SCAN, a gap as narrow as this crystal's is often half the real one, or less."]}, "run_times": {"this_property": ["Our DFT code, r²SCAN single point with Bader charges (6 atoms, 450 k-points): 15 s on 4 vCPUs (Intel Xeon)."]}}